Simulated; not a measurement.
{"formula": "Sn3N4", "space_group": "Fd-3m", "property": "point defect", "of": {"defect": "N vacancy"}, "method": {"name": "HSE06 supercell at one k-point, with the atoms held where r²SCAN left them after a search in PBEsol, and corrected for its size", "program": "VASP 6.6.1, with our DFT code for the band gap and the permittivities, and pydefect 0.10.1 for the correction", "known_error": "Seven anion vacancies' levels were 0.5 eV from measured ones on average."}, "notes": ["Charges from +3 to −1 were calculated, in a supercell of 84 atoms whose images lie 11.1 Å apart. There, at one mean-value k-point, away from Γ, VASP relaxed ten defect structures with PBEsol, and then, with r²SCAN, the best at each charge that the defect held. A relaxation stops, often at its first step in the second functional, once it is predicted to gain under 4 meV more in the first or 8 meV in the second, and that gain is counted. One that runs out of steps may have up to 50 meV left. The size correction (after Kumagai and Oba) uses a static permittivity of 15.4.", "VASP then ran HSE06 on four of the defect's structures and on the perfect cell, with the atoms held. Those are the states that were stable in r²SCAN or might become so, and the hybrid hasn't tested any other charge. The valence-band top is the perfect cell's highest level, moved by r²SCAN's step from its k-point to the true top, and the gap of 1.6 eV is HSE06's by our DFT code. These values leave out spin–orbit coupling, which hardly changes the ground state's gap."], "caution": "Some of these results are doubtful; see the notes after them.", "structure": {"origin_choice": 2, "cell": {"a": 9.037}, "sites": [["Sn", "8a", 0.125, 0.125, 0.125], ["Sn", "16d", 0.5, 0.5, 0.5], ["N", "32e", 0.259, 0.259, 0.259]], "relaxed_in": "r²SCAN", "starting_structure": "a calculated one from the Materials Project"}, "values": {"host_band_gap_eV": 1.64, "stable_charges": [3, 2, 1, 0], "transition_levels": [{"charges": "+3/+2", "above_valence_band_eV": 0.63, "below_conduction_band_eV": 1.0}, {"charges": "+2/+1", "above_valence_band_eV": 0.68, "below_conduction_band_eV": 0.96}, {"charges": "+1/0", "above_valence_band_eV": 1.64, "below_conduction_band_eV": 0.0, "kind": "shallow donor"}]}, "ground_state": {"method": "r²SCAN", "program": "our DFT code", "energy_above_hull_meV_per_atom": 89, "magnetic_order": "none"}, "notes_on_the_results": {"notes": ["As the Fermi level rises through the gap, the defect's charge goes from +3 to +2, then +1, then 0. (+3/+2) lies 0.63 eV above the valence-band top and 1.00 eV below the conduction-band bottom. (+2/+1) lies 0.68 eV above the valence-band top and 0.96 eV below the conduction-band bottom. (+1/0) is shallow: no deeper state of its electron was found, and a hydrogen-like model with a calculated band mass of 0.13 free-electron masses binds it by under 0.01 eV. No negative state was found to be stable in the gap.", "Counting from the valence-band top, the study from r²SCAN's energies, in the same gap, has (+3/+2) at 0.58 eV; (+2/+1) at 0.75 eV; (+1/0) shallow, under 0.01 eV from the conduction-band bottom by a hydrogen-like model.", "At a charge of +3, its 4 nearest Sn (at first 2.10 to 2.18 Å away) move by 0.2 to 0.5 Å outwards. At a charge of +2, with one unpaired electron and 33% of the atoms' spin on one Sn, its 4 nearest Sn (at first 2.10 to 2.18 Å away) move about 0.15 Å outwards. At a charge of +1, its 4 nearest Sn (at first 2.10 to 2.18 Å away) move by up to 0.1 Å outwards and 0.2 Å inwards.", "No search was made for a distortion that traps its electron on the host's atoms, and one so light is taken to stay free.", "A shallow level's depth isn't the hybrid's own, since the model takes its mass and permittivity from the study in r²SCAN. The charge +2 is stable by only 0.03 eV, which is within this method's error, so it may not be stable at all.", "The remaining notes are on the crystal's structure and ground state.", "At its size, the gap in r²SCAN is typically 20 to 40% too narrow, by our tests, and can be under half the real one."]}, "run_times": {"this_property": ["Our DFT code, HSE06 single point with band energies (14 atoms, 5×5×5 k-mesh, bands at 1 k-point): 50 s on 16 vCPUs (AMD EPYC).", "Our DFT code, r²SCAN single point with band energies (14 atoms, 5×5×5 k-mesh, bands at 4 k-points): 6 s on 4 vCPUs (AMD EPYC).", "Our DFT code, r²SCAN DFPT Γ-point phonons, permittivity and Born charges with their ground state (14 atoms, 5×5×5 k-mesh, 7×7×7 k-mesh for the density and further k-points of its own for the field's response): 85 s on 4 vCPUs (AMD EPYC 9R45).", "pydefect, finite-size charge corrections, 15 runs: 2 to 3 s each on 4 vCPUs, summing to 36 s.", "Its runs, timed or not, include those on the perfect crystal, and the semilocal search for the defect's structures."]}}